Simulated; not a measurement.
{"material": "amorphous Ho₀.₆Sc₀.₄O₁.₅ on 4H-SiC", "family": "amorphous insulators on GaN and silicon carbide", "design": {"channel": "4H-SiC", "host": "Ho", "guest": "Sc", "share": 0.4, "nitrogen": 0}, "what": "one periodic stack of amorphous Ho₀.₆Sc₀.₄O₁.₅ and 4H-SiC(0001), with two interfaces", "formula": "Ho23Sc15C120H24O69Si120", "method": "Quenched from the melt with the learned potential PET-MAD, and partly relaxed in r²SCAN (our DFT code) with the channel's inner planes held. The barriers use this stack's line-up, HSE06 edges for the channel, and dielectric-dependent PBE0 edges for the vibrating glass. The channel is two mirrored halves, whose backs are capped with hydrogen and face each other across a gap.", "check_against_measurements": {"summary": "Barriers for holes were compared with 18 photoemission values from three groups, mostly of simple oxides on GaN. A change of insulator within one group's values was 0.63 eV off, against 1.03 eV for predicting no change, but among the metal oxides alone it was hardly better than predicting no change. Barriers for electrons failed the same check (1.6 eV off, no better than no change), and oxynitrides, the interface's own dipole and the other properties are unchecked.", "properties": {"barrier for holes": {"bar": "missed, with an error in a change of 0.63 eV, where 0.5 was allowed and predicting no change gives 1.03", "least_change_taken_as_resolved": "0.65 eV"}}, "failed": {"barrier for electrons": "an error in a change of 1.63 eV, against a bar of 0.50 and 1.60 for predicting no change"}}, "known_limit": "Against 12 measured cases on GaN and SiC, ten of this method's conduction edges were within about 0.8 eV, as often high as low. MgO's was about 3 eV too low, and that of an oxide of Al and Ti 1.5 eV too high. So a change in the barrier for electrons between insulators was no better than predicting none. Where our DFT code holds a lanthanide's 4f shell in the core, it uses pslibrary's PAW files with an added f projector. That projector was set by agreement with VASP, so a repeat in VASP isn't wholly independent.", "caveats": ["The learned potential treated Ho as Y. DFT has Ho with its 4f shell in the core, so the edges leave out any 4f levels.", "By our own rule, a cell is partly crystallised if its cations' strongest Bragg peak is over half a perfect crystal's. Glassy ones have 0.15 to 0.4 of it, and some lie between.", "The hybrid's gaps of these glasses can miss those of real films by about 2 eV either way. Silica's is 9.9 eV against a measured 8.9 (Afanas'ev and Stesmans, 2000), and MgO's barriers on GaN are 2.3 eV for holes and 0.1 for electrons, against a measured 1.2 and 2.8 (Supardan and colleagues, 2019)."], "quench_ps": 13.8, "partly_crystallised": false, "strongest_bragg_peak_of_the_cations": 0.307, "barriers_ev": {"electrons": -0.036, "holes": 2.74}, "r2scan_gap_at_one_k_point_ev": 1.4, "largest_force_left_ev_angstrom": 0.344, "structure_from_learned_potential": {"lattice_angstrom": [[9.228, 5.328, 0.0], [-9.228, 5.328, 0.0], [0.0, 0.0, 44.65]], "sites_fractional": [["Si", 0.9998, 0.5017, 0.6148], ["Si", 0.169, 0.8349, 0.6136], ["Si", 0.0041, 0.0055, 0.6133], ["Si", 0.1619, 0.3312, 0.6129], ["Si", 0.3307, 0.6614, 0.6134], ["Si", 0.3349, 0.1696, 0.6148], ["Si", 0.5068, 0.5042, 0.6136], ["Si", 0.6694, 0.8379, 0.6164], ["Si", 0.4983, 0.0006, 0.615], ["Si", 0.6701, 0.3431, 0.6128], ["Si", 0.8404, 0.6772, 0.6143], ["Si", 0.8323, 0.1696, 0.6149], ["C", 0.1668, 0.6659, 0.5999], ["C", 0.3356, 0.0032, 0.5998], ["C", 0.1699, 0.17, 0.5993], ["C", 0.3346, 0.4976, 0.6], ["C", 0.5, 0.8337, 0.6012], ["C", 0.501, 0.3362, 0.5996], ["C", 0.6702, 0.6728, 0.6004], ["C", 0.833, 0.003, 0.6006], ["C", 0.6656, 0.1696, 0.6009], ["C", 0.8372, 0.5076, 0.5997], ["C", 0.004, 0.8383, 0.5993], ["C", 0.9976, 0.3343, 0.5995], ["Si", 0.1664, 0.6663, 0.5576], ["Si", 0.3339, 0.0008, 0.5577], ["Si", 0.1674, 0.1672, 0.5573], ["Si", 0.3336, 0.4993, 0.5575], ["Si", 0.5002, 0.8336, 0.5581], ["Si", 0.4997, 0.3335, 0.5574], ["Si", 0.6675, 0.6683, 0.5578], ["Si", 0.8328, 0.0003, 0.558], ["Si", 0.6662, 0.1669, 0.5579], ["Si", 0.8344, 0.5017, 0.5575], ["Si", 0.0005, 0.834, 0.5574], ["Si", 0.9991, 0.3332, 0.5575], ["C", 0.1667, 0.5, 0.5434], ["C", 0.3333, 0.8333, 0.5434], ["C", 0.1667, 1.0, 0.5434], ["C", 0.3333, 0.3333, 0.5434], ["C", 0.5, 0.6667, 0.5434], ["C", 0.5, 0.1667, 0.5434], ["C", 0.6667, 0.5, 0.5434], ["C", 0.8333, 0.8333, 0.5434], ["C", 0.6667, 1.0, 0.5434], ["C", 0.8333, 0.3333, 0.5434], ["C", 0.0, 0.6667, 0.5434], ["C", 0.0, 0.1667, 0.5434], ["Si", 0.1667, 0.5, 0.501], ["Si", 0.3333, 0.8333, 0.501], ["Si", 0.1667, 1.0, 0.501], ["Si", 0.3333, 0.3333, 0.501], ["Si", 0.5, 0.6667, 0.501], ["Si", 0.5, 0.1667, 0.501], ["Si", 0.6667, 0.5, 0.501], ["Si", 0.8333, 0.8333, 0.501], ["Si", 0.6667, 1.0, 0.501], ["Si", 0.8333, 0.3333, 0.501], ["Si", 0.0, 0.6667, 0.501], ["Si", 0.0, 0.1667, 0.501], ["C", 0.1667, 0.6667, 0.4868], ["C", 0.3333, 0.0, 0.4868], ["C", 0.1667, 0.1667, 0.4868], ["C", 0.3333, 0.5, 0.4868], ["C", 0.5, 0.8333, 0.4868], ["C", 0.5, 0.3333, 0.4868], ["C", 0.6667, 0.6667, 0.4868], ["C", 0.8333, 0.0, 0.4868], ["C", 0.6667, 0.1667, 0.4868], ["C", 0.8333, 0.5, 0.4868], ["C", 0.0, 0.8333, 0.4868], ["C", 0.0, 0.3333, 0.4868], ["Si", 0.1667, 0.6667, 0.4446], ["Si", 0.3333, 0.0, 0.4446], ["Si", 0.1667, 0.1667, 0.4446], ["Si", 0.3333, 0.5, 0.4446], ["Si", 0.5, 0.8333, 0.4446], ["Si", 0.5, 0.3333, 0.4446], ["Si", 0.6667, 0.6667, 0.4446], ["Si", 0.8333, 0.0, 0.4446], ["Si", 0.6667, 0.1667, 0.4446], ["Si", 0.8333, 0.5, 0.4446], ["Si", 0.0, 0.8333, 0.4446], ["Si", 0.0, 0.3333, 0.4446], ["C", 1.0, 0.5, 0.4306], ["C", 0.1667, 0.8333, 0.4306], ["C", 0.0, 0.0, 0.4306], ["C", 0.1667, 0.3333, 0.4306], ["C", 0.3333, 0.6667, 0.4306], ["C", 0.3333, 0.1667, 0.4306], ["C", 0.5, 0.5, 0.4306], ["C", 0.6667, 0.8333, 0.4306], ["C", 0.5, 1.0, 0.4306], ["C", 0.6667, 0.3333, 0.4306], ["C", 0.8333, 0.6667, 0.4306], ["C", 0.8333, 0.1667, 0.4306], ["Si", 1.0, 0.5, 0.3882], ["Si", 0.1667, 0.8333, 0.3882], ["Si", 0.0, 0.0, 0.3882], ["Si", 0.1667, 0.3333, 0.3882], ["Si", 0.3333, 0.6667, 0.3882], ["Si", 0.3333, 0.1667, 0.3882], ["Si", 0.5, 0.5, 0.3882], ["Si", 0.6667, 0.8333, 0.3882], ["Si", 0.5, 1.0, 0.3882], ["Si", 0.6667, 0.3333, 0.3882], ["Si", 0.8333, 0.6667, 0.3882], ["Si", 0.8333, 0.1667, 0.3882], ["C", 0.1667, 0.6667, 0.3741], ["C", 0.3333, 0.0, 0.3741], ["C", 0.1667, 0.1667, 0.3741], ["C", 0.3333, 0.5, 0.3741], ["C", 0.5, 0.8333, 0.3741], ["C", 0.5, 0.3333, 0.3741], ["C", 0.6667, 0.6667, 0.3741], ["C", 0.8333, 0.0, 0.3741], ["C", 0.6667, 0.1667, 0.3741], ["C", 0.8333, 0.5, 0.3741], ["C", 0.0, 0.8333, 0.3741], ["C", 0.0, 0.3333, 0.3741], ["H", 0.1667, 0.6667, 0.3501], ["H", 0.3333, 0.0, 0.3501], ["H", 0.1667, 0.1667, 0.3501], ["H", 0.3333, 0.5, 0.3501], ["H", 0.5, 0.8333, 0.3501], ["H", 0.5, 0.3333, 0.3501], ["H", 0.6667, 0.6667, 0.3501], ["H", 0.8333, 0.0, 0.3501], ["H", 0.6667, 0.1667, 0.3501], ["H", 0.8333, 0.5, 0.3501], ["H", 0.0, 0.8333, 0.3501], ["H", 0.0, 0.3333, 0.3501], ["Si", 0.9977, 0.5082, 0.999], ["Si", 0.1744, 0.8362, 0.9996], ["Si", 0.001, 0.9944, 1.0], ["Si", 0.1645, 0.3301, 0.9996], ["Si", 0.328, 0.6613, 0.9998], ["Si", 0.3333, 0.1662, 0.9999], ["Si", 0.492, 0.4973, 0.9998], ["Si", 0.6699, 0.8363, 0.9985], ["Si", 0.5018, 0.9944, 0.9997], ["Si", 0.6598, 0.33, 0.9972], ["Si", 0.8248, 0.6622, 0.0015], ["Si", 0.8357, 0.1718, 0.9988], ["C", 0.1665, 0.6678, 0.0143], ["C", 0.3376, 0.002, 0.0139], ["C", 0.1653, 0.164, 0.0137], ["C", 0.3279, 0.4963, 0.0144], ["C", 0.4991, 0.8283, 0.0136], ["C", 0.4979, 0.3331, 0.0137], ["C", 0.661, 0.6662, 0.014], ["C", 0.8358, 0.0022, 0.0133], ["C", 0.6657, 0.1664, 0.0126], ["C", 0.8268, 0.4957, 0.0134], ["C", 0.9998, 0.8281, 0.0138], ["C", 0.0011, 0.3388, 0.0129], ["Si", 0.1666, 0.6668, 0.0563], ["Si", 0.3343, 0.0005, 0.0562], ["Si", 0.1665, 0.1664, 0.0562], ["Si", 0.3322, 0.4993, 0.0564], ["Si", 0.5, 0.8323, 0.056], ["Si", 0.5001, 0.3333, 0.056], ["Si", 0.6653, 0.6668, 0.0563], ["Si", 0.8336, 0.0004, 0.0558], ["Si", 0.6665, 0.167, 0.0556], ["Si", 0.8319, 0.4985, 0.056], ["Si", 0.0002, 0.8324, 0.0562], ["Si", 0.0004, 0.3346, 0.0557], ["C", 0.1667, 0.5, 0.0704], ["C", 0.3333, 0.8333, 0.0704], ["C", 0.1667, 1.0, 0.0704], ["C", 0.3333, 0.3333, 0.0704], ["C", 0.5, 0.6667, 0.0704], ["C", 0.5, 0.1667, 0.0704], ["C", 0.6667, 0.5, 0.0704], ["C", 0.8333, 0.8333, 0.0704], ["C", 0.6667, 1.0, 0.0704], ["C", 0.8333, 0.3333, 0.0704], ["C", 0.0, 0.6667, 0.0704], ["C", 0.0, 0.1667, 0.0704], ["Si", 0.1667, 0.5, 0.1128], ["Si", 0.3333, 0.8333, 0.1128], ["Si", 0.1667, 1.0, 0.1128], ["Si", 0.3333, 0.3333, 0.1128], ["Si", 0.5, 0.6667, 0.1128], ["Si", 0.5, 0.1667, 0.1128], ["Si", 0.6667, 0.5, 0.1128], ["Si", 0.8333, 0.8333, 0.1128], ["Si", 0.6667, 1.0, 0.1128], ["Si", 0.8333, 0.3333, 0.1128], ["Si", 0.0, 0.6667, 0.1128], ["Si", 0.0, 0.1667, 0.1128], ["C", 0.1667, 0.6667, 0.1269], ["C", 0.3333, 0.0, 0.1269], ["C", 0.1667, 0.1667, 0.1269], ["C", 0.3333, 0.5, 0.1269], ["C", 0.5, 0.8333, 0.1269], ["C", 0.5, 0.3333, 0.1269], ["C", 0.6667, 0.6667, 0.1269], ["C", 0.8333, 0.0, 0.1269], ["C", 0.6667, 0.1667, 0.1269], ["C", 0.8333, 0.5, 0.1269], ["C", 0.0, 0.8333, 0.1269], ["C", 0.0, 0.3333, 0.1269], ["Si", 0.1667, 0.6667, 0.1692], ["Si", 0.3333, 0.0, 0.1692], ["Si", 0.1667, 0.1667, 0.1692], ["Si", 0.3333, 0.5, 0.1692], ["Si", 0.5, 0.8333, 0.1692], ["Si", 0.5, 0.3333, 0.1692], ["Si", 0.6667, 0.6667, 0.1692], ["Si", 0.8333, 0.0, 0.1692], ["Si", 0.6667, 0.1667, 0.1692], ["Si", 0.8333, 0.5, 0.1692], ["Si", 0.0, 0.8333, 0.1692], ["Si", 0.0, 0.3333, 0.1692], ["C", 1.0, 0.5, 0.1832], ["C", 0.1667, 0.8333, 0.1832], ["C", 0.0, 0.0, 0.1832], ["C", 0.1667, 0.3333, 0.1832], ["C", 0.3333, 0.6667, 0.1832], ["C", 0.3333, 0.1667, 0.1832], ["C", 0.5, 0.5, 0.1832], ["C", 0.6667, 0.8333, 0.1832], ["C", 0.5, 1.0, 0.1832], ["C", 0.6667, 0.3333, 0.1832], ["C", 0.8333, 0.6667, 0.1832], ["C", 0.8333, 0.1667, 0.1832], ["Si", 1.0, 0.5, 0.2256], ["Si", 0.1667, 0.8333, 0.2256], ["Si", 0.0, 0.0, 0.2256], ["Si", 0.1667, 0.3333, 0.2256], ["Si", 0.3333, 0.6667, 0.2256], ["Si", 0.3333, 0.1667, 0.2256], ["Si", 0.5, 0.5, 0.2256], ["Si", 0.6667, 0.8333, 0.2256], ["Si", 0.5, 1.0, 0.2256], ["Si", 0.6667, 0.3333, 0.2256], ["Si", 0.8333, 0.6667, 0.2256], ["Si", 0.8333, 0.1667, 0.2256], ["C", 0.1667, 0.6667, 0.2397], ["C", 0.3333, 0.0, 0.2397], ["C", 0.1667, 0.1667, 0.2397], ["C", 0.3333, 0.5, 0.2397], ["C", 0.5, 0.8333, 0.2397], ["C", 0.5, 0.3333, 0.2397], ["C", 0.6667, 0.6667, 0.2397], ["C", 0.8333, 0.0, 0.2397], ["C", 0.6667, 0.1667, 0.2397], ["C", 0.8333, 0.5, 0.2397], ["C", 0.0, 0.8333, 0.2397], ["C", 0.0, 0.3333, 0.2397], ["H", 0.1667, 0.6667, 0.2637], ["H", 0.3333, 0.0, 0.2637], ["H", 0.1667, 0.1667, 0.2637], ["H", 0.3333, 0.5, 0.2637], ["H", 0.5, 0.8333, 0.2637], ["H", 0.5, 0.3333, 0.2637], ["H", 0.6667, 0.6667, 0.2637], ["H", 0.8333, 0.0, 0.2637], ["H", 0.6667, 0.1667, 0.2637], ["H", 0.8333, 0.5, 0.2637], ["H", 0.0, 0.8333, 0.2637], ["H", 0.0, 0.3333, 0.2637], ["Ho", 0.1484, 0.2624, 0.7455], ["Sc", 0.4517, 0.9645, 0.7387], ["O", 0.3013, 0.9722, 0.7612], ["O", 0.1767, 0.8365, 0.6494], ["O", 0.1631, 0.8794, 0.8499], ["Ho", 0.3311, 0.4252, 0.6793], ["O", 0.0978, 0.1928, 0.9046], ["O", 0.3091, 0.118, 0.9012], ["O", 0.4365, 0.9178, 0.8989], ["Ho", 0.6527, 0.2063, 0.6805], ["O", 0.7495, 0.0199, 0.7947], ["O", 0.2215, 0.7161, 0.8076], ["O", 0.0491, 0.623, 0.7389], ["Sc", 0.6112, 0.0488, 0.8733], ["Sc", 0.0083, 0.7062, 0.8223], ["O", 0.8444, 0.6932, 0.6512], ["O", 0.7707, 0.7051, 0.7129], ["O", 0.9801, 0.9018, 0.9046], ["O", 0.4949, 0.0174, 0.8268], ["O", 0.7893, 0.2115, 0.8503], ["O", 0.6331, 0.3454, 0.837], ["O", 0.5237, 0.5078, 0.6509], ["O", 0.6777, 0.3673, 0.6493], ["Ho", 0.6, 0.6605, 0.7441], ["O", 0.8347, 0.2598, 0.7128], ["O", 0.8482, 0.1848, 0.9625], ["O", 0.9995, 0.5357, 0.9625], ["O", 0.9942, 0.4905, 0.6513], ["Sc", 0.087, 0.4882, 0.8039], ["Ho", 0.7914, 0.7996, 0.8785], ["Sc", 0.8093, 0.1291, 0.7522], ["Ho", 0.6368, 0.5096, 0.9329], ["O", 0.5044, 0.9766, 0.963], ["Ho", 0.8855, 0.048, 0.935], ["O", 0.6641, 0.7369, 0.7919], ["Sc", 0.2876, 0.3445, 0.8135], ["O", 0.3387, 0.8223, 0.7056], ["O", 0.1453, 0.327, 0.6497], ["Ho", 0.0779, 0.8359, 0.7451], ["O", 0.8302, 0.7193, 0.8355], ["Ho", 0.9816, 0.2192, 0.8666], ["O", 0.0305, 0.5659, 0.8492], ["Ho", 0.7016, 0.2141, 0.8084], ["O", 0.285, 0.2157, 0.7796], ["O", 0.9339, 0.0592, 0.7344], ["Ho", 0.8278, 0.4239, 0.8759], ["O", 0.4627, 0.7361, 0.8493], ["Ho", 0.4867, 0.7886, 0.9327], ["O", 0.6074, 0.4708, 0.7639], ["Ho", 0.466, 0.258, 0.743], ["Sc", 0.1355, 0.0285, 0.875], ["O", 0.9272, 0.3133, 0.7745], ["O", 0.6029, 0.2264, 0.8924], ["O", 0.0041, 0.9775, 0.9634], ["O", 0.6815, 0.8508, 0.9615], ["Ho", 0.2572, 0.6215, 0.7341], ["Ho", 0.8964, 0.9086, 0.6866], ["Sc", 0.2733, 0.26, 0.9309], ["Ho", 0.4671, 0.1085, 0.9327], ["O", 0.9567, 0.3596, 0.9], ["O", 0.496, 0.9947, 0.6527], ["Ho", 0.1152, 0.465, 0.9346], ["Sc", 0.4683, 0.7941, 0.6744], ["O", 0.032, 0.8802, 0.7917], ["O", 0.8766, 0.5223, 0.7958], ["O", 0.1313, 0.3667, 0.8321], ["O", 0.4378, 0.3964, 0.9011], ["O", 0.2795, 0.1765, 0.8413], ["O", 0.4616, 0.4668, 0.8391], ["Sc", 0.4613, 0.2784, 0.8679], ["O", 0.6394, 0.3248, 0.9601], ["O", 0.3335, 0.1669, 0.9628], ["O", 0.5915, 0.6827, 0.9044], ["O", 0.6668, 0.8428, 0.6539], ["O", 0.4567, 0.1042, 0.7075], ["O", 0.4526, 0.6339, 0.7058], ["Sc", 0.2773, 0.9908, 0.678], ["O", 0.8271, 0.1788, 0.652], ["Sc", 0.6988, 0.5401, 0.6772], ["O", 0.3155, 0.648, 0.9631], ["Ho", 0.8347, 0.4385, 0.7456], ["O", 0.6701, 0.3955, 0.7094], ["O", 0.4741, 0.4886, 0.9634], ["Ho", 0.6637, 0.5336, 0.8106], ["O", 0.8224, 0.6022, 0.901], ["O", 0.95, 0.0055, 0.8473], ["O", 0.3269, 0.3024, 0.7177], ["O", 0.3374, 0.1701, 0.6515], ["Ho", 0.2789, 0.0152, 0.809], ["Ho", 0.267, 0.7439, 0.8632], ["O", 0.2837, 0.5991, 0.8991], ["Sc", 0.429, 0.5648, 0.877], ["O", 0.2406, 0.467, 0.7759], ["Ho", 0.5112, 0.8273, 0.8043], ["O", 0.0095, 0.015, 0.649], ["O", 0.3302, 0.6401, 0.65], ["O", 0.75, 0.9948, 0.893], ["O", 0.1056, 0.9449, 0.7046], ["O", 0.806, 0.6561, 0.9648], ["O", 0.6222, 0.1642, 0.7598], ["Ho", 0.997, 0.7692, 0.9393], ["O", 0.1493, 0.4146, 0.7097], ["Sc", 0.8637, 0.9061, 0.8078], ["Sc", 0.9935, 0.3425, 0.6766], ["O", 0.4802, 0.8001, 0.7556], ["O", 0.1914, 0.8476, 0.9633], ["O", 0.1655, 0.3223, 0.9621]]}, "structure_after_r2scan": {"lattice_angstrom": [[9.228, 5.328, 0.0], [-9.228, 5.328, 0.0], [0.0, 0.0, 44.65]], "sites_fractional": [["Si", 0.9996, 0.4994, 0.6155], ["Si", 0.1703, 0.8379, 0.6159], ["Si", 0.0065, 0.0043, 0.6139], ["Si", 0.1612, 0.3297, 0.6125], ["Si", 0.3304, 0.659, 0.6136], ["Si", 0.3356, 0.1712, 0.6145], ["Si", 0.5059, 0.501, 0.6134], ["Si", 0.67, 0.8342, 0.616], ["Si", 0.4999, 0.9963, 0.6151], ["Si", 0.6683, 0.3358, 0.6128], ["Si", 0.8381, 0.6702, 0.6133], ["Si", 0.8321, 0.1674, 0.6147], ["C", 0.1668, 0.6674, 0.6014], ["C", 0.3366, 0.0028, 0.6009], ["C", 0.1692, 0.1684, 0.5991], ["C", 0.3342, 0.4956, 0.5999], ["C", 0.5004, 0.8301, 0.6011], ["C", 0.5021, 0.3346, 0.5994], ["C", 0.67, 0.6695, 0.6003], ["C", 0.8349, 0.0012, 0.6013], ["C", 0.6654, 0.1657, 0.6006], ["C", 0.8357, 0.5022, 0.6], ["C", 0.0035, 0.8355, 0.6001], ["C", 0.9975, 0.3333, 0.5995], ["Si", 0.1663, 0.6669, 0.5582], ["Si", 0.3339, 0.0005, 0.5581], ["Si", 0.1671, 0.1667, 0.5572], ["Si", 0.3335, 0.4988, 0.5574], ["Si", 0.5002, 0.8327, 0.558], ["Si", 0.4999, 0.3332, 0.5572], ["Si", 0.6672, 0.6675, 0.5576], ["Si", 0.8334, 0.0, 0.5581], ["Si", 0.6661, 0.1662, 0.5577], ["Si", 0.8342, 0.5006, 0.5575], ["Si", 0.0008, 0.8336, 0.5577], ["Si", 0.9991, 0.3332, 0.5574], ["C", 0.1667, 0.5, 0.5434], ["C", 0.3333, 0.8333, 0.5434], ["C", 0.1667, 1.0, 0.5434], ["C", 0.3333, 0.3333, 0.5434], ["C", 0.5, 0.6667, 0.5434], ["C", 0.5, 0.1667, 0.5434], ["C", 0.6667, 0.5, 0.5434], ["C", 0.8333, 0.8333, 0.5434], ["C", 0.6667, 1.0, 0.5434], ["C", 0.8333, 0.3333, 0.5434], ["C", 0.0, 0.6667, 0.5434], ["C", 0.0, 0.1667, 0.5434], ["Si", 0.1667, 0.5, 0.501], ["Si", 0.3333, 0.8333, 0.501], ["Si", 0.1667, 1.0, 0.501], ["Si", 0.3333, 0.3333, 0.501], ["Si", 0.5, 0.6667, 0.501], ["Si", 0.5, 0.1667, 0.501], ["Si", 0.6667, 0.5, 0.501], ["Si", 0.8333, 0.8333, 0.501], ["Si", 0.6667, 1.0, 0.501], ["Si", 0.8333, 0.3333, 0.501], ["Si", 0.0, 0.6667, 0.501], ["Si", 0.0, 0.1667, 0.501], ["C", 0.1667, 0.6667, 0.4868], ["C", 0.3333, 0.0, 0.4868], ["C", 0.1667, 0.1667, 0.4868], ["C", 0.3333, 0.5, 0.4868], ["C", 0.5, 0.8333, 0.4868], ["C", 0.5, 0.3333, 0.4868], ["C", 0.6667, 0.6667, 0.4868], ["C", 0.8333, 0.0, 0.4868], ["C", 0.6667, 0.1667, 0.4868], ["C", 0.8333, 0.5, 0.4868], ["C", 0.0, 0.8333, 0.4868], ["C", 0.0, 0.3333, 0.4868], ["Si", 0.1667, 0.6667, 0.4446], ["Si", 0.3333, 0.0, 0.4446], ["Si", 0.1667, 0.1667, 0.4446], ["Si", 0.3333, 0.5, 0.4446], ["Si", 0.5, 0.8333, 0.4446], ["Si", 0.5, 0.3333, 0.4446], ["Si", 0.6667, 0.6667, 0.4446], ["Si", 0.8333, 0.0, 0.4446], ["Si", 0.6667, 0.1667, 0.4446], ["Si", 0.8333, 0.5, 0.4446], ["Si", 0.0, 0.8333, 0.4446], ["Si", 0.0, 0.3333, 0.4446], ["C", 1.0, 0.5, 0.4306], ["C", 0.1667, 0.8333, 0.4306], ["C", 0.0, 0.0, 0.4306], ["C", 0.1667, 0.3333, 0.4306], ["C", 0.3333, 0.6667, 0.4306], ["C", 0.3333, 0.1667, 0.4306], ["C", 0.5, 0.5, 0.4306], ["C", 0.6667, 0.8333, 0.4306], ["C", 0.5, 1.0, 0.4306], ["C", 0.6667, 0.3333, 0.4306], ["C", 0.8333, 0.6667, 0.4306], ["C", 0.8333, 0.1667, 0.4306], ["Si", 1.0, 0.5, 0.3882], ["Si", 0.1667, 0.8333, 0.3882], ["Si", 0.0, 0.0, 0.3882], ["Si", 0.1667, 0.3333, 0.3882], ["Si", 0.3333, 0.6667, 0.3882], ["Si", 0.3333, 0.1667, 0.3882], ["Si", 0.5, 0.5, 0.3882], ["Si", 0.6667, 0.8333, 0.3882], ["Si", 0.5, 1.0, 0.3882], ["Si", 0.6667, 0.3333, 0.3882], ["Si", 0.8333, 0.6667, 0.3882], ["Si", 0.8333, 0.1667, 0.3882], ["C", 0.1667, 0.6667, 0.3741], ["C", 0.3333, 0.0, 0.3741], ["C", 0.1667, 0.1667, 0.3741], ["C", 0.3333, 0.5, 0.3741], ["C", 0.5, 0.8333, 0.3741], ["C", 0.5, 0.3333, 0.3741], ["C", 0.6667, 0.6667, 0.3741], ["C", 0.8333, 0.0, 0.3741], ["C", 0.6667, 0.1667, 0.3741], ["C", 0.8333, 0.5, 0.3741], ["C", 0.0, 0.8333, 0.3741], ["C", 0.0, 0.3333, 0.3741], ["H", 0.1667, 0.6667, 0.3501], ["H", 0.3333, 0.0, 0.3501], ["H", 0.1667, 0.1667, 0.3501], ["H", 0.3333, 0.5, 0.3501], ["H", 0.5, 0.8333, 0.3501], ["H", 0.5, 0.3333, 0.3501], ["H", 0.6667, 0.6667, 0.3501], ["H", 0.8333, 0.0, 0.3501], ["H", 0.6667, 0.1667, 0.3501], ["H", 0.8333, 0.5, 0.3501], ["H", 0.0, 0.8333, 0.3501], ["H", 0.0, 0.3333, 0.3501], ["Si", 0.9972, 0.5044, 0.9993], ["Si", 0.1711, 0.8329, 0.999], ["Si", 0.0008, 0.9933, 0.0001], ["Si", 0.1635, 0.33, 0.9994], ["Si", 0.3275, 0.6606, 0.9998], ["Si", 0.3324, 0.1655, 0.9999], ["Si", 0.4917, 0.4953, 0.9992], ["Si", 0.6697, 0.8359, 0.9987], ["Si", 0.5004, 0.9939, 0.9999], ["Si", 0.6597, 0.3296, 0.9976], ["Si", 0.8256, 0.6623, 0.0014], ["Si", 0.8344, 0.1706, 0.9989], ["C", 0.1659, 0.6664, 0.0142], ["C", 0.3353, 0.0002, 0.0134], ["C", 0.1649, 0.164, 0.0133], ["C", 0.3282, 0.4958, 0.014], ["C", 0.4986, 0.8279, 0.0134], ["C", 0.4973, 0.3321, 0.0137], ["C", 0.6606, 0.665, 0.0135], ["C", 0.8356, 0.0015, 0.0132], ["C", 0.6649, 0.1654, 0.0127], ["C", 0.8271, 0.4955, 0.0133], ["C", 0.9991, 0.8276, 0.0139], ["C", 0.0001, 0.3364, 0.0131], ["Si", 0.1665, 0.6666, 0.0562], ["Si", 0.3338, 0.0001, 0.056], ["Si", 0.1664, 0.1664, 0.0561], ["Si", 0.3322, 0.4991, 0.0562], ["Si", 0.4997, 0.832, 0.056], ["Si", 0.4998, 0.3331, 0.056], ["Si", 0.665, 0.6664, 0.056], ["Si", 0.8336, 0.0002, 0.0558], ["Si", 0.6663, 0.1669, 0.0557], ["Si", 0.8318, 0.4984, 0.056], ["Si", 1.0, 0.832, 0.0562], ["Si", 0.0004, 0.3342, 0.0558], ["C", 0.1667, 0.5, 0.0704], ["C", 0.3333, 0.8333, 0.0704], ["C", 0.1667, 1.0, 0.0704], ["C", 0.3333, 0.3333, 0.0704], ["C", 0.5, 0.6667, 0.0704], ["C", 0.5, 0.1667, 0.0704], ["C", 0.6667, 0.5, 0.0704], ["C", 0.8333, 0.8333, 0.0704], ["C", 0.6667, 1.0, 0.0704], ["C", 0.8333, 0.3333, 0.0704], ["C", 0.0, 0.6667, 0.0704], ["C", 0.0, 0.1667, 0.0704], ["Si", 0.1667, 0.5, 0.1128], ["Si", 0.3333, 0.8333, 0.1128], ["Si", 0.1667, 1.0, 0.1128], ["Si", 0.3333, 0.3333, 0.1128], ["Si", 0.5, 0.6667, 0.1128], ["Si", 0.5, 0.1667, 0.1128], ["Si", 0.6667, 0.5, 0.1128], ["Si", 0.8333, 0.8333, 0.1128], ["Si", 0.6667, 1.0, 0.1128], ["Si", 0.8333, 0.3333, 0.1128], ["Si", 0.0, 0.6667, 0.1128], ["Si", 0.0, 0.1667, 0.1128], ["C", 0.1667, 0.6667, 0.1269], ["C", 0.3333, 0.0, 0.1269], ["C", 0.1667, 0.1667, 0.1269], ["C", 0.3333, 0.5, 0.1269], ["C", 0.5, 0.8333, 0.1269], ["C", 0.5, 0.3333, 0.1269], ["C", 0.6667, 0.6667, 0.1269], ["C", 0.8333, 0.0, 0.1269], ["C", 0.6667, 0.1667, 0.1269], ["C", 0.8333, 0.5, 0.1269], ["C", 0.0, 0.8333, 0.1269], ["C", 0.0, 0.3333, 0.1269], ["Si", 0.1667, 0.6667, 0.1692], ["Si", 0.3333, 0.0, 0.1692], ["Si", 0.1667, 0.1667, 0.1692], ["Si", 0.3333, 0.5, 0.1692], ["Si", 0.5, 0.8333, 0.1692], ["Si", 0.5, 0.3333, 0.1692], ["Si", 0.6667, 0.6667, 0.1692], ["Si", 0.8333, 0.0, 0.1692], ["Si", 0.6667, 0.1667, 0.1692], ["Si", 0.8333, 0.5, 0.1692], ["Si", 0.0, 0.8333, 0.1692], ["Si", 0.0, 0.3333, 0.1692], ["C", 1.0, 0.5, 0.1832], ["C", 0.1667, 0.8333, 0.1832], ["C", 0.0, 0.0, 0.1832], ["C", 0.1667, 0.3333, 0.1832], ["C", 0.3333, 0.6667, 0.1832], ["C", 0.3333, 0.1667, 0.1832], ["C", 0.5, 0.5, 0.1832], ["C", 0.6667, 0.8333, 0.1832], ["C", 0.5, 1.0, 0.1832], ["C", 0.6667, 0.3333, 0.1832], ["C", 0.8333, 0.6667, 0.1832], ["C", 0.8333, 0.1667, 0.1832], ["Si", 1.0, 0.5, 0.2256], ["Si", 0.1667, 0.8333, 0.2256], ["Si", 0.0, 0.0, 0.2256], ["Si", 0.1667, 0.3333, 0.2256], ["Si", 0.3333, 0.6667, 0.2256], ["Si", 0.3333, 0.1667, 0.2256], ["Si", 0.5, 0.5, 0.2256], ["Si", 0.6667, 0.8333, 0.2256], ["Si", 0.5, 1.0, 0.2256], ["Si", 0.6667, 0.3333, 0.2256], ["Si", 0.8333, 0.6667, 0.2256], ["Si", 0.8333, 0.1667, 0.2256], ["C", 0.1667, 0.6667, 0.2397], ["C", 0.3333, 0.0, 0.2397], ["C", 0.1667, 0.1667, 0.2397], ["C", 0.3333, 0.5, 0.2397], ["C", 0.5, 0.8333, 0.2397], ["C", 0.5, 0.3333, 0.2397], ["C", 0.6667, 0.6667, 0.2397], ["C", 0.8333, 0.0, 0.2397], ["C", 0.6667, 0.1667, 0.2397], ["C", 0.8333, 0.5, 0.2397], ["C", 0.0, 0.8333, 0.2397], ["C", 0.0, 0.3333, 0.2397], ["H", 0.1667, 0.6667, 0.2637], ["H", 0.3333, 0.0, 0.2637], ["H", 0.1667, 0.1667, 0.2637], ["H", 0.3333, 0.5, 0.2637], ["H", 0.5, 0.8333, 0.2637], ["H", 0.5, 0.3333, 0.2637], ["H", 0.6667, 0.6667, 0.2637], ["H", 0.8333, 0.0, 0.2637], ["H", 0.6667, 0.1667, 0.2637], ["H", 0.8333, 0.5, 0.2637], ["H", 0.0, 0.8333, 0.2637], ["H", 0.0, 0.3333, 0.2637], ["Ho", 0.1492, 0.2382, 0.7451], ["Sc", 0.429, 0.9369, 0.7404], ["O", 0.2698, 0.92, 0.7645], ["O", 0.1789, 0.8581, 0.6521], ["O", 0.16, 0.8783, 0.8502], ["Ho", 0.3249, 0.3978, 0.6787], ["O", 0.0994, 0.1959, 0.9041], ["O", 0.3066, 0.117, 0.9013], ["O", 0.4434, 0.9297, 0.9011], ["Ho", 0.6412, 0.1809, 0.6813], ["O", 0.7199, 0.0253, 0.7967], ["O", 0.2734, 0.6853, 0.8175], ["O", 0.0504, 0.61, 0.7383], ["Sc", 0.6139, 0.0441, 0.874], ["Sc", 0.9821, 0.7228, 0.825], ["O", 0.8379, 0.6745, 0.6509], ["O", 0.7716, 0.6796, 0.7139], ["O", 0.9626, 0.9016, 0.9024], ["O", 0.4691, 0.0047, 0.8315], ["O", 0.7784, 0.2114, 0.8503], ["O", 0.6136, 0.3479, 0.8348], ["O", 0.5222, 0.5013, 0.6508], ["O", 0.6706, 0.3467, 0.6499], ["Ho", 0.6027, 0.6587, 0.744], ["O", 0.822, 0.2255, 0.7132], ["O", 0.8454, 0.182, 0.9626], ["O", 0.9994, 0.5239, 0.9628], ["O", 0.9909, 0.4853, 0.6521], ["Sc", 0.0919, 0.4908, 0.8074], ["Ho", 0.7736, 0.8282, 0.8747], ["Sc", 0.7973, 0.1478, 0.7563], ["Ho", 0.6457, 0.5138, 0.9327], ["O", 0.5021, 0.9771, 0.9631], ["Ho", 0.8899, 0.049, 0.9364], ["O", 0.6861, 0.7575, 0.7906], ["Sc", 0.2829, 0.3455, 0.8124], ["O", 0.3494, 0.7962, 0.7068], ["O", 0.1425, 0.3232, 0.6494], ["Ho", 0.0453, 0.8086, 0.7502], ["O", 0.8028, 0.6843, 0.8438], ["Ho", 0.9727, 0.2214, 0.8675], ["O", 0.9869, 0.5455, 0.838], ["Ho", 0.6663, 0.1984, 0.8109], ["O", 0.2951, 0.2109, 0.7787], ["O", 0.934, 0.066, 0.7584], ["Ho", 0.8249, 0.4302, 0.8747], ["O", 0.5396, 0.8018, 0.8562], ["Ho", 0.4882, 0.7922, 0.9341], ["O", 0.591, 0.4652, 0.7631], ["Ho", 0.4668, 0.2493, 0.7414], ["Sc", 0.1274, 0.0338, 0.8756], ["O", 0.8759, 0.3329, 0.7798], ["O", 0.6048, 0.2347, 0.8926], ["O", 0.0056, 0.9766, 0.9633], ["O", 0.682, 0.8531, 0.9616], ["Ho", 0.2515, 0.5962, 0.7335], ["Ho", 0.8796, 0.8568, 0.68], ["Sc", 0.2776, 0.2678, 0.9314], ["Ho", 0.4739, 0.1165, 0.9338], ["O", 0.975, 0.386, 0.8962], ["O", 0.506, 0.9841, 0.6523], ["Ho", 0.1203, 0.4747, 0.9338], ["Sc", 0.4683, 0.7826, 0.6745], ["O", 0.0382, 0.9013, 0.795], ["O", 0.8785, 0.6145, 0.7847], ["O", 0.1185, 0.3517, 0.8313], ["O", 0.4393, 0.4029, 0.8987], ["O", 0.2764, 0.1844, 0.8416], ["O", 0.4523, 0.5092, 0.8324], ["Sc", 0.4558, 0.266, 0.8699], ["O", 0.6378, 0.3238, 0.9604], ["O", 0.3324, 0.1669, 0.9624], ["O", 0.6016, 0.6869, 0.9062], ["O", 0.6725, 0.8322, 0.6539], ["O", 0.4352, 0.0779, 0.7074], ["O", 0.4489, 0.6015, 0.7068], ["Sc", 0.246, 0.0195, 0.6811], ["O", 0.8244, 0.1745, 0.6518], ["Sc", 0.687, 0.5117, 0.6763], ["O", 0.3173, 0.6475, 0.9627], ["Ho", 0.8272, 0.4631, 0.748], ["O", 0.6584, 0.3723, 0.7096], ["O", 0.4744, 0.483, 0.9626], ["Ho", 0.6549, 0.5442, 0.8101], ["O", 0.8432, 0.5903, 0.9061], ["O", 0.9406, 0.0107, 0.8441], ["O", 0.3036, 0.2452, 0.7128], ["O", 0.3366, 0.1871, 0.6514], ["Ho", 0.2689, 0.0219, 0.8085], ["Ho", 0.301, 0.783, 0.8628], ["O", 0.2983, 0.6199, 0.8969], ["Sc", 0.4424, 0.5811, 0.8768], ["O", 0.2172, 0.435, 0.7735], ["Ho", 0.5137, 0.8125, 0.8066], ["O", 0.0217, 0.012, 0.6502], ["O", 0.3285, 0.6342, 0.6501], ["O", 0.7683, 0.0225, 0.8943], ["O", 0.0715, 0.9363, 0.7101], ["O", 0.8092, 0.6585, 0.9646], ["O", 0.5881, 0.1394, 0.761], ["Ho", 0.9929, 0.7733, 0.9374], ["O", 0.1454, 0.3873, 0.7094], ["Sc", 0.8723, 0.9559, 0.7996], ["Sc", 0.9892, 0.3324, 0.6763], ["O", 0.4679, 0.775, 0.7577], ["O", 0.1821, 0.8387, 0.9626], ["O", 0.1622, 0.3244, 0.9614]]}, "definitions": "The barrier for holes is the channel's valence edge less the insulator's, and that for electrons is the insulator's conduction edge less the channel's. By our own rule, the glass's valence edge passes over one filled level for every 20 anions, which in oxides usually puts it 0.2 to 0.7 eV under the highest, and with nitrogen can put it further. Its conduction edge passes over up to as many empty levels that are spread over fewer than ten atoms.", "run_times": ["r²SCAN and HSE06 on the channel's crystal in our DFT code (8 atoms): 8 s on 16 vCPUs (Intel Xeon).", "melt, quench and vibrations of the glass with PET-MAD, 6 runs (100 atoms): 1,710 to 2,036 s each on 4 vCPUs (AMD EPYC).", "r²SCAN relaxation of the glass in our DFT code, 6 runs (100 atoms): 147 to 915 s each on 16 vCPUs (AMD EPYC, Intel Xeon).", "levels of the glass in our DFT code, once with HSE06 and twice with dielectric-dependent PBE0, 6 runs (100 atoms): 235 to 449 s each on 16 vCPUs (AMD EPYC, Intel Xeon).", "melt and quench of the insulator on the channel with PET-MAD, 10 runs (275 atoms): 634 to 1,998 s each on 16 vCPUs (AMD EPYC, Intel Xeon).", "r²SCAN relaxation of the stack in our DFT code, 10 runs (371 atoms): 213 to 858 s each on 16 vCPUs (AMD EPYC, Intel Xeon)."]}